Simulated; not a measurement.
{"formula": "CaYPt2P2", "space_group": "P-3m1", "property": "electric field gradients and quadrupole couplings", "method": {"name": "r²SCAN", "program": "dft", "known_error": "In our tests on 74 crystals, 83 quadrupole couplings of various elements lay typically 10% from the measured ones, and within 25% four times in five, though small ones can be far off."}, "notes": ["The gradients are for atoms at rest. Vzz is the tensor's principal value of largest size. A coupling is the size of eQVzz/h, for the isotope's tabulated quadrupole moment Q (Stone, IAEA, INDC(NDS)-0833, 2021).", "Spin–orbit coupling is left out, which can move the gradients at and beside Pt. In our tests it moved some heavy elements' by next to nothing, and Bi's in Bi₂Se₃ by over half."], "caution": "Some of these results are doubtful; see the notes after them.", "values": {"sites": {"Ca": {"Vzz_1e21_V_per_m2": -0.64, "asymmetry": 0.0, "Vzz_axis": "along c", "isotope": "43Ca", "quadrupole_coupling_size_MHz": 0.633, "highest_NQR_line_MHz": 0.136}, "Y": {"Vzz_1e21_V_per_m2": -1.08, "asymmetry": 0.0}, "Pt": {"Vzz_1e21_V_per_m2": null}, "P": {"Vzz_1e21_V_per_m2": -3.74, "asymmetry": 0.0}}}, "structure": {"cell": {"a": 4.081, "c": 8.098}, "sites": [["Ca", "1a", 0, 0, 0], ["Y", "1b", 0, 0, 0.5], ["Pt", "2d", "1/3", "2/3", 0.2605], ["P", "2d", "1/3", "2/3", 0.7453]], "relaxed_in": "r²SCAN", "starting_structure": "a guess, made by putting other elements into a structure that a learned potential had relaxed, and scaling its cell"}, "ground_state": {"method": "r²SCAN", "program": "dft", "energy_above_hull_meV_per_atom": 1, "magnetic_order": "none"}, "notes_on_the_results": {"notes": ["In 10²¹ V/m², Vzz comes out as +33.9 (asymmetry 0.00) at Pt. That isn't given as a value, since it's what is left of large parts that cancel, on which our codes have disagreed.", "At Y and P, a coarser mesh of k-points may change the gradient by up to a quarter, or by 0.04 × 10²¹ V/m² where it is small."]}, "run_times": {"this_property": ["r²SCAN single point with electric field gradients (6 atoms, 4,000 k-points): 11 s on 16 vCPUs (AMD EPYC).", "r²SCAN single point with electric field gradients (6 atoms, 1,944 k-points): 21 s on 4 vCPUs (AMD EPYC).", "Together these used 4.3 vCPU-minutes."]}}